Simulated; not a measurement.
{"formula": "CdZr4(PO4)6", "space_group": "R-3", "property": "electric field gradients and quadrupole couplings", "method": {"name": "r²SCAN", "program": "dft", "known_error": "In our tests on 74 crystals, 83 quadrupole couplings of various elements lay typically 10% from the measured ones, and within 25% four times in five, though small ones can be far off."}, "notes": ["The gradients are for atoms at rest. Vzz is the tensor's principal value of largest size. A coupling is the size of eQVzz/h, for the isotope's tabulated quadrupole moment Q (Stone, IAEA, INDC(NDS)-0833, 2021). A site's number counts its element's sites in the structure's order.", "The remaining notes are on the crystal's structure and ground state.", "The gap in r²SCAN is typically 20 to 30% too narrow, by our tests."], "values": {"sites": {"Cd": {"Vzz_1e21_V_per_m2": -7.96, "asymmetry": 0.0}, "Zr1": {"Vzz_1e21_V_per_m2": -2.97, "asymmetry": 0.0, "isotope": "91Zr", "quadrupole_coupling_size_MHz": 12.6, "highest_NQR_line_MHz": 3.79}, "Zr2": {"Vzz_1e21_V_per_m2": 4.33, "asymmetry": 0.0, "isotope": "91Zr", "quadrupole_coupling_size_MHz": 18.4, "highest_NQR_line_MHz": 5.53}, "P": {"Vzz_1e21_V_per_m2": -1.44, "asymmetry": 0.67}, "O1": {"Vzz_1e21_V_per_m2": 9.27, "asymmetry": 0.02, "Vzz_axis": "towards a neighbouring P", "isotope": "17O", "quadrupole_coupling_size_MHz": 5.74, "highest_NQR_line_MHz": 1.72}, "O2": {"Vzz_1e21_V_per_m2": 9.23, "asymmetry": 0.09, "Vzz_axis": "towards a neighbouring P", "isotope": "17O", "quadrupole_coupling_size_MHz": 5.72, "highest_NQR_line_MHz": 1.71}, "O3": {"Vzz_1e21_V_per_m2": 9.05, "asymmetry": 0.06, "Vzz_axis": "at right angles to c (towards a neighbouring P)", "isotope": "17O", "quadrupole_coupling_size_MHz": 5.6, "highest_NQR_line_MHz": 1.68}, "O4": {"Vzz_1e21_V_per_m2": 9.16, "asymmetry": 0.59, "Vzz_axis": "at right angles to c (towards a neighbouring P)", "isotope": "17O", "quadrupole_coupling_size_MHz": 5.67, "highest_NQR_line_MHz": 1.6}}}, "structure": {"cell": {"a": 8.901, "c": 22.205}, "sites": [["Cd", "3a", 0, 0, 0], ["Zr", "6c", 0, 0, 0.1479], ["Zr", "6c", 0, 0, 0.3643], ["P", "18f", 0.0113, 0.2936, 0.7463], ["O", "18f", 0.0123, 0.1974, 0.8037], ["O", "18f", 0.0259, 0.202, 0.6909], ["O", "18f", 0.028, 0.208, 0.4133], ["O", "18f", 0.0245, 0.8379, 0.9196]], "relaxed_in": "r²SCAN", "starting_structure": "a calculated one from the Materials Project"}, "ground_state": {"method": "r²SCAN", "program": "dft", "energy_above_hull_meV_per_atom": 0, "magnetic_order": "none"}, "notes_on_the_results": {"notes": ["By Löwdin's projections, O1's p orbital along the axis of Vzz holds 1.54 electrons, and the two across it 1.77 each on average; O2's p orbital along the axis of Vzz holds 1.55 electrons, and the two across it 1.78 each on average; O4's p orbital along the axis of Vzz holds 1.56 electrons, and the two across it 1.79 each on average. These counts move charge from anions to cations, so they compare only between sites with like neighbours, and to about 0.03 electron. In our tests such counts followed large changes of a gradient, but not always those of about 10%."]}, "run_times": {"this_property": ["r²SCAN single point with electric field gradients (35 atoms, 98 k-points): 10 s on 16 vCPUs (AMD EPYC).", "r²SCAN single point (35 atoms, 98 k-points): 17 s on 16 vCPUs (AMD EPYC).", "Together these used 7.2 vCPU-minutes."]}}